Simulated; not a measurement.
{"formula": "KThSb2Se6", "space_group": "P2_1/c", "property": "spin–orbit splittings at the band edges", "method": {"name": "r²SCAN with spin–orbit coupling", "program": "dft", "known_error": "In our tests on 11 semiconductors with no atom heavier than tellurium, r²SCAN's split-off energies were typically 5% under the measured ones (in Carrier and Wei, arXiv:cond-mat/0403409), while its gaps are usually too narrow, and its spin splittings have had only one test against measurement (Sakano et al., arXiv:1205.3005)."}, "notes": ["The bands, and so the gap, were made self-consistent with spin–orbit coupling, with no atom moved.", "The crystal has an inversion, which with time reversal keeps every level twofold, so no band's spins are split.", "Coordinates of k are in the reciprocal axes of the conventional cell.", "The remaining notes are on the crystal's structure and ground state.", "Without spin–orbit coupling, a narrow gap in r²SCAN+rVV10 of a compound of Sb, Te, Hg or Tl can be too wide as well as too narrow."], "values": {"r²SCAN_gap_without_the_coupling_eV": 0.85, "r²SCAN_gap_with_the_coupling_eV": 0.82, "valence_top_at": "near k = (0.46, 0, −0.17)", "conduction_bottom_at": "zone-boundary point k = (0, 0.5, 0.5)", "valence_spin_splitting_meV": 0, "valence_spin_splitting_coefficient_α_eV_Å": 0, "conduction_spin_splitting_meV": 0, "conduction_spin_splitting_coefficient_α_eV_Å": 0}, "structure": {"cell": {"a": 4.276, "b": 15.122, "c": 17.005, "beta": 92.5}, "sites": [["K", "4e", 0.2363, 0.2135, 0.327], ["Th", "4e", 0.1993, 0.129, 0.5914], ["Sb", "4e", 0.2252, 0.6259, 0.4744], ["Sb", "4e", 0.2504, 0.5247, 0.7026], ["Se", "4e", 0.1636, 0.5319, 0.1988], ["Se", "4e", 0.18, 0.0831, 0.9079], ["Se", "4e", 0.2287, 0.1708, 0.1274], ["Se", "4e", 0.2877, 0.6725, 0.7873], ["Se", "4e", 0.2881, 0.7067, 0.0171], ["Se", "4e", 0.32, 0.014, 0.4409]], "relaxed_in": "r²SCAN+rVV10", "starting_structure": "a calculated one from the Materials Project"}, "ground_state": {"method": "r²SCAN+rVV10", "program": "dft", "energy_above_hull_meV_per_atom": 0, "magnetic_order": "none"}, "notes_on_the_results": {"notes": ["Without the coupling, neither edge is a threefold level that lies clear of the other bands, so no split-off energy is given."]}, "run_times": {"this_property": ["r²SCAN single point (40 atoms, 8 k-points): 45 s on 4 vCPUs (Intel Xeon).", "r²SCAN single point (40 atoms, 40 k-points): 37 s on 16 vCPUs (Intel Xeon).", "r²SCAN single point with band energies, 3 runs (40 atoms, 24 k-points): from 61 s (bands at 41 k-points) to 79 s (bands at 44 k-points) on 16 vCPUs (Intel Xeon), summing to 3.6 min.", "r²SCAN+SOC single point with band energies (40 atoms, 20 k-points, with a search for the band edges over many further k-points): 90 s on 16 vCPUs (AMD EPYC).", "Together these used 95 vCPU-minutes."]}}